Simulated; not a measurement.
{"formula": "Gd2NiPtO6", "space_group": "P2_1/c", "property": "relaxed structure and formation energy", "method": {"name": "r²SCAN+U (U = 2.4 eV on Ni)", "program": "dft", "known_error": "On oxides and halides with a U in our tests, it missed measured formation enthalpies by 0.03 eV per atom and volumes by 1% on average. Its competing phases and elements may have used any of our builds. Put on one zero, their energies agreed within 0.13 meV per atom in nine of ten, but about one magnetic run in fifty ended in another state."}, "notes": ["A learned potential took the relaxation's first steps, and DFT finished it. No distortion of lower symmetry was looked for, except any that an order of spins or orbitals brings, so the crystal may be unstable against one.", "The values with spin–orbit coupling rest on a further run, with no atom moved and the spins started along c. All the others leave it out.", "The hull is built from a list of measured and predicted phases of these elements, in the same method. Most of those were relaxed by a learned potential and then loosely by DFT, which in a few left the potential's cell as it was.", "The energies of the metals with a U, and of O₂, F₂ and Cl₂, each have a shift that is fitted to measured formation enthalpies.", "A label such as O1 counts that element's sites, in the structure's order.", "Our list of phases has no other structure of this formula, so none was compared.", "The relaxed crystal is itself among the listed phases, one from the Materials Project.", "In our tests on oxides, the gap in r²SCAN with a U missed measured ones by 0.5 eV on average, and was about as often too wide as too narrow.", "r²SCAN+U can choose the wrong magnetic order, or give one to a crystal that really has none."], "caution": "Some of these results are doubtful; see the notes after them.", "structure": {"cell": {"a": 5.333, "b": 5.73, "c": 9.344, "beta": 124.83}, "sites": [["Gd", "4e", 0.2271, 0.0747, 0.7494], ["Ni", "2a", 0, 0, 0], ["Pt", "2d", 0.5, 0, 0.5], ["O", "4e", 0.1338, 0.1926, 0.4442], ["O", "4e", 0.2592, 0.6981, 0.4427], ["O", "4e", 0.3662, 0.0401, 0.251]], "relaxed_in": "r²SCAN+U (U = 2.4 eV on Ni)", "before_relaxation": {"source": "a calculated one from the Materials Project", "space_group": "P2_1/c", "cell": {"a": 5.397, "b": 5.772, "c": 9.442, "beta": 124.69}, "sites": [["Gd", "4e", 0.2253, 0.0723, 0.7479], ["Ni", "2a", 0, 0, 0], ["Pt", "2d", 0.5, 0, 0.5], ["O", "4e", 0.1345, 0.1933, 0.444], ["O", "4e", 0.2509, 0.6997, 0.438], ["O", "4e", 0.3699, 0.0444, 0.2512]]}}, "values": {"formation_energy_eV_per_atom": -2.443, "energy_above_hull_meV_per_atom": 5, "band_gap_eV": 2.17, "gap_is_direct": false, "least_direct_gap_eV": 2.32, "density_g_per_cm3": 9.41, "volume_Å3_per_atom": 11.72, "magnetic_order": "ferrimagnetic", "kind_of_order_is_decided_in_this_method": false, "net_moment_μB_per_formula_unit": 2.0, "formation_energy_with_spin_orbit_eV_per_atom": -2.451, "band_gap_with_spin_orbit_eV": 2.14, "dimensions_of_bonding": 3, "is_polar": false, "nearest_neighbours_Å": {"Pt–O": 2.02, "Ni–O": 2.03, "Gd–O": 2.27}, "neighbours": {"Gd": "8 O at 2.27 to 2.70 Å [1 more O at 3.23 Å]", "Ni": "6 O (2 at 2.03 and 4 at 2.08 Å) [NiO₆ octahedron]", "Pt": "6 O (2 at 2.02, 2 at 2.03 and 2 at 2.04 Å) [PtO₆ octahedron]", "O1": "1 Pt at 2.03 Å, 1 Ni at 2.08 Å and 3 Gd (1 at 2.31, 1 at 2.52 and 1 at 2.69 Å)", "O2": "1 Pt at 2.04 Å, 1 Ni at 2.08 Å and 3 Gd (1 at 2.32, 1 at 2.52 and 1 at 2.70 Å)", "O3": "1 Pt at 2.02 Å, 1 Ni at 2.03 Å and 2 Gd at 2.27 and 2.33 Å"}, "shortest_distances_of_other_pairs_Å": {"Gd–Ni": 3.1, "Gd–Pt": 3.11, "Gd–Gd": 3.76, "Ni–Pt": 3.84}, "lowest_mixture_of_other_formulas": [{"formula": "Gd2Pt2O7", "space_group": "Fd-3m", "share_of_atoms": 0.55, "formation_energy_eV_per_atom": -2.27, "structure_is_by_analogy": true}, {"formula": "Gd2O3", "space_group": "Ia-3", "share_of_atoms": 0.25, "formation_energy_eV_per_atom": -3.81, "structure_is_from": "the Materials Project"}, {"formula": "NiO", "space_group": "Fm-3m", "share_of_atoms": 0.2, "formation_energy_eV_per_atom": -1.234, "structure_is_from": "the Materials Project"}], "energy_above_that_mixture_meV_per_atom": 5}, "notes_on_the_results": {"notes": ["Through its 8 O, Gd shares faces with 1 Ni and 1 Pt, edges with 4 Gd, 2 Ni and 2 Pt, and corners with 6 Gd, 1 Ni and 1 Pt. Through its 6 O, Ni shares faces with 2 Gd, edges with 4 Gd, and corners with 2 Gd and 6 Pt. Through its 6 O, Pt shares faces with 2 Gd, edges with 4 Gd, and corners with 2 Gd and 6 Ni.", "The formation energy is relative to ferromagnetic hcp Gd, Ni's fitted energy, fcc Pt and O₂'s fitted energy.", "The magnetic order is undecided, since the lowest states are too close to rank with confidence.", "Occupations of the d shells' natural orbitals, out of 1 for each spin, with U = 2.4 eV on Ni: Ni, majority 1.00 × 2, 0.99 × 2, 0.98 and minority 0.99 × 3, 0.16, 0.15.", "The band gap runs from the top of the valence bands at Γ in the majority spin to the bottom of the conduction bands at Γ in the other. The least direct gap within one spin lies at the zone-boundary point k = (0.5, 0.5, −0.5). Here k is in the reciprocal axes of the conventional cell."]}, "run_times": {"relaxation_and_ground_state": ["The learned potential PET-OMat, first guess at the structure, which DFT may not use (20 atoms): 8 s on 4 vCPUs (Intel Xeon).", "r²SCAN+U single point, 7 runs (20 atoms, spin-polarised): from 25 s (36 k-points) to 40 s (36 k-points, light settings) on 4 vCPUs (Intel Xeon), summing to 3.8 min.", "r²SCAN+U single point, 19 runs (spin-polarised): from 8 s (20 atoms, 36 k-points, light settings) to 72 s (40 atoms, 96 k-points) on 16 vCPUs (Intel Xeon), summing to 7.4 min.", "r²SCAN+U relaxation (20 atoms, 36 k-points, spin-polarised, 5 steps): 19 s on 16 vCPUs (Intel Xeon).", "r²SCAN+U single point with band energies, 2 runs (20 atoms, 192 k-points, spin-polarised): 1.9 min (bands at 98 k-points) and 2.5 min (bands at 11 k-points) on 16 vCPUs (Intel Xeon).", "r²SCAN+U single point with band energies (20 atoms, 24 k-points, bands at 14 k-points, spin-polarised): 26 s on 4 vCPUs (Intel Xeon).", "r²SCAN+U+SOC single point with band energies (20 atoms, 24 k-points, bands at 14 k-points): 51 s on 16 vCPUs (Intel Xeon).", "Together these used 3.8 vCPU-hours."]}}